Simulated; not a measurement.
{"formula": "Sb2Te2Se", "space_group": "R-3m", "property": "point defect", "of": {"defect": "Se on Te's site"}, "method": {"name": "HSE06 supercell at one k-point, with the atoms held where r²SCAN+rVV10 left them after a search in PBEsol, and corrected for its size", "program": "VASP 6.6.1, with our DFT code for the band gap and the permittivities, and pydefect 0.10.1 for the correction", "known_error": "This sort of defect wasn't checked systematically, but donors' levels deeper than 0.1 eV were 0.3 eV from measured ones on average, and anion vacancies' 0.5 eV."}, "notes": ["An electron that might trap itself beside it wasn't sought. Only the nearest neighbours are listed, so longer bonds may be left out.", "The remaining notes are on the crystal's structure and ground state.", "The ground state's two gaps alone don't show whether spin–orbit coupling has inverted the bands.", "Without spin–orbit coupling, a narrow gap in r²SCAN+rVV10 of a compound of Sb, Te, Hg or Tl can be too wide as well as too narrow.", "With spin–orbit coupling a gap in r²SCAN+rVV10 is usually too narrow, unless the bands are inverted, so it needn't be nearer the real one than the gap without."], "caution": "Some of these results are doubtful; see the notes after them.", "structure": {"cell": {"a": 4.199, "c": 30.499}, "sites": [["Sb", "6c", 0, 0, 0.3919], ["Te", "6c", 0, 0, 0.218], ["Se", "3a", 0, 0, 0]], "relaxed_in": "r²SCAN+rVV10", "starting_structure": "a measured one from the Crystallography Open Database"}, "values": {"host_band_gap_eV": 0.35, "stable_charges": [0], "transition_levels": []}, "ground_state": {"method": "r²SCAN+rVV10", "program": "our DFT code", "energy_above_hull_meV_per_atom": 0, "magnetic_order": "none"}, "notes_on_the_results": {"notes": ["Charges from +2 to −2 were calculated, in a supercell of 50 atoms whose images lie 11.1 Å apart. There, at one mean-value k-point, away from Γ, VASP relaxed 13 defect structures with PBEsol, and then, with r²SCAN+rVV10, the best at each charge that the defect held. A relaxation stops, often at its first step in the second functional, once it is predicted to gain under 4 meV more in the first or 8 meV in the second, and that gain is counted. One that runs out of steps may have up to 50 meV left. The size correction (after Kumagai and Oba) uses a static permittivity of 20 to 151 by axis, from our DFT code's perturbation theory with r²SCAN. That functional gives this crystal a direct gap of only 0.21 eV, so the permittivity is a rough one, from a coarse k-mesh that avoids the points of high symmetry.", "VASP then ran HSE06 on one of the defect's structures and on the perfect cell, with the atoms held. Those are the states that were stable in r²SCAN or might become so, and the hybrid hasn't tested any other charge. The valence-band top is the perfect cell's highest level, moved by r²SCAN's step from its k-point to the true top, and the gap of 0.3 eV is HSE06's by our DFT code. These values leave out spin–orbit coupling, which narrows the ground state's gap by 0.11 eV.", "The defect is neutral at every Fermi level, with no level found in the gap. No positive state was found to be stable in the gap. No negative state was found to be stable in the gap.", "Counting from the valence-band top, the study from r²SCAN+rVV10's energies, in the same gap, has no level in the gap.", "At a charge of 0, it has 3 Sb at 2.80 Å, where Te had 3 Sb at 2.98 Å, and lies 0.3 Å off the site.", "The remaining notes are on the crystal's structure and ground state.", "Learned potentials relaxed some other structures of this formula and put them higher, and DFT didn't calculate them, so one may still be lower."]}, "run_times": {"this_property": ["Our DFT code, r²SCAN single point, 2 runs (5 atoms): 6 s (100 k-points) and 8 s (338 k-points) on 4 vCPUs (AMD EPYC).", "Our DFT code, r²SCAN single point with band energies, 4 runs (5 atoms): from 3 s (121 k-points, bands at 4 k-points) to 10 s (169 k-points, bands at 88 k-points) on 4 vCPUs (AMD EPYC), summing to 22 s.", "Our DFT code, HSE06 single point with band energies, 4 runs (5 atoms, 100 k-points): from 37 s (bands at 3 k-points) to 56 s (bands at 4 k-points) on 16 vCPUs (AMD EPYC), summing to 3.1 min.", "Our DFT code, r²SCAN DFPT permittivity and Born charges with their ground state (5 atoms, 64 k-points): 3.5 min on 4 vCPUs (AMD EPYC).", "Our DFT code, r²SCAN DFPT Γ-point phonons with their ground state (5 atoms, 64 k-points): 4.2 min on 4 vCPUs (AMD EPYC).", "pydefect, finite-size charge corrections, 12 runs: 2 to 3 s each on 4 vCPUs (AMD EPYC), summing to 33 s.", "Its runs, timed or not, include those on the perfect crystal, and the semilocal search for the defect's structures."]}}